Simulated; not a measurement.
{"formula": "C7H4AgNO5", "space_group": "P2_1/c", "property": "spin–orbit splittings at the band edges", "method": {"name": "r²SCAN with spin–orbit coupling", "program": "dft", "known_error": "In our tests on 11 semiconductors with no atom heavier than tellurium, r²SCAN's split-off energies were typically 5% under the measured ones (in Carrier and Wei, arXiv:cond-mat/0403409), while its gaps are usually too narrow, and its spin splittings have had only one test against measurement (Sakano et al., arXiv:1205.3005)."}, "notes": ["The bands, and so the gap, were made self-consistent with spin–orbit coupling, with no atom moved.", "The crystal has an inversion, which with time reversal keeps every level twofold, so no band's spins are split.", "Coordinates of k are in the reciprocal axes of the conventional cell.", "The remaining notes are on the crystal's structure and ground state.", "r²SCAN+rVV10 puts Cu's and Ag's filled d levels too high, so such a compound's gap is typically 0.6 to 1.1 eV too narrow, and can close."], "caution": "The crystal's structure or ground state is in some doubt; see the notes after the results.", "structure": {"cell": {"a": 3.467, "b": 31.177, "c": 7.342, "beta": 114.22}, "sites": [["Ag", "4e", 0.1764, 0.0267, 0.3895], ["C", "4e", 0.0646, 0.6469, 0.6554], ["C", "4e", 0.054, 0.1041, 0.8944], ["C", "4e", 0.1611, 0.569, 0.7475], ["C", "4e", 0.132, 0.1797, 0.977], ["C", "4e", 0.4205, 0.6271, 0.2824], ["C", "4e", 0.3815, 0.0947, 0.082], ["C", "4e", 0.4486, 0.1688, 0.161], ["O", "4e", -0.018, 0.1936, 0.4523], ["O", "4e", -0.0107, 0.031, 0.8043], ["O", "4e", 0.4903, 0.739, 0.2325], ["O", "4e", 0.4728, 0.5777, 0.9064], ["O", "4e", 0.4899, 0.5537, 0.3653], ["N", "4e", 0.3373, 0.7031, 0.1955], ["H", "4e", 0.0432, 0.2129, 0.9396], ["H", "4e", 0.1707, 0.6201, 0.1378], ["H", "4e", 0.3152, 0.654, 0.7997], ["H", "4e", 0.3313, 0.036, 0.0128]], "relaxed_in": "r²SCAN+rVV10", "starting_structure": "a measured one from the Crystallography Open Database"}, "values": {"r²SCAN_gap_without_the_coupling_eV": 2.09, "r²SCAN_gap_with_the_coupling_eV": 2.09, "valence_top_at": "zone-boundary point k = (0, 0, 0.5)", "conduction_bottom_at": "zone-boundary point k = (0.5, 0, 0)", "valence_spin_splitting_meV": 0, "valence_spin_splitting_coefficient_α_eV_Å": 0, "conduction_spin_splitting_meV": 0, "conduction_spin_splitting_coefficient_α_eV_Å": 0}, "ground_state": {"method": "r²SCAN+rVV10", "program": "dft", "energy_above_hull_meV_per_atom": 382, "magnetic_order": "none"}, "notes_on_the_results": {"notes": ["Without the coupling, neither edge is a threefold level that lies clear of the other bands, so no split-off energy is given.", "The remaining notes are on the crystal's structure and ground state.", "The crystal's relaxation moved far from the starting structure.", "Its volume ends 6% smaller than in the measured structure from which it began. The calculation leaves out thermal and zero-point expansion."]}, "run_times": {"this_property": ["r²SCAN single point, 2 runs (72 atoms): 13 s (21 k-points) and 26 s (60 k-points) on 16 vCPUs (AMD EPYC).", "r²SCAN single point with band energies, 3 runs (72 atoms, 21 k-points): from 16 s (bands at 20 k-points) to 39 s (bands at 60 k-points) on 16 vCPUs (AMD EPYC), summing to 81 s.", "r²SCAN+SOC single point with band energies (72 atoms, 21 k-points, with a search for the band edges over many further k-points): 50 s on 16 vCPUs (AMD EPYC).", "Together these used 45 vCPU-minutes."]}}